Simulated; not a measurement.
{"material": "R3c LiNbO₃(11-20) on P6₃/mmc Ti(10-10)", "what": "A dielectric film's permittivity, and the inverse capacitance of its ideal interface, calculated in r²SCAN+rVV10", "check_against_measurements": "The interface capacitance from this method failed its check against measurements, so it is only an ideal, abrupt interface's and shouldn't be taken for a real device's. On six measured capacitors it did worse than guessing, being about 60 m²/F too low for two of amorphous Al₂O₃, for which sapphire stood in, and from 7 too low to 9 too high for the others. The permittivities were far better than guessing, but also missed the bars that were set beforehand: the static one through a few crystals with soft modes, and the electronic one narrowly.", "cell": {"method": "Both lattices are from r²SCAN+rVV10 in VASP, and the electrode is strained to fit the film. This is the pair's smallest fit, whose faces needn't be those that would grow. The learned potential PET-MAD, with D3's dispersion, relaxed 32 placings and chose the endings and how the two lie. r²SCAN+rVV10 in our DFT code then relaxed the stack to 0.01 eV/Å, within any symmetry that it nearly had, and with the electrode's last 3 Å held where that potential left it. The DFT runs have no spin. It wasn't searched for unstable modes, and nothing tests whether the two would react.", "film": {"bulk_lattice_lengths_A": [5.112, 5.112, 13.817], "atoms": 90, "thickness_between_outer_atoms_A": 22.7, "plane_at_the_interface_before_relaxing": "3 O"}, "electrode": {"bulk_lattice_lengths_A": [2.93, 2.93, 4.638], "atoms": 24, "thickness_between_outer_atoms_A": 8.6, "plane_at_the_interface_before_relaxing": "3 Ti", "strain_in_the_plane": "+0.7% and −0.7%"}, "shortest_distance_across": "2.01 Å, from the electrode's Ti to the film's O"}, "with_frozen_ions": {"method": "r²SCAN+rVV10, with electrons and then holes drawn in by a charged sheet over the film. The ions are frozen.", "program": "our DFT code", "no_value": "The gate changed the filling of the film's own levels by more than our limit, which is 2% of the added carriers, with both electrons and holes. That says nothing of a real stack's leakage, since this functional's gaps are too narrow and the levels may belong to the film's cut faces."}, "bulk_crystal": {"method": "The dielectric response of the film's bulk crystal in r²SCAN+rVV10, along the film's normal, at 0 K and in a fixed cell", "program": "our DFT code", "known_error": "Against measurements, the electronic value was 5% too high on average (41 crystals). The static one was a median of 5% off (43), but up to 60% too high where a mode is soft, and over three times too high in rutile.", "pressure_at_this_lattice_GPa": 0.4, "static_permittivity": 39.0, "electronic_permittivity": 5.04}, "structure": {"about": "As relaxed above. The first 90 atoms are the film's.", "cell_in_the_plane_A": [[5.47, 0.0], [0.692, 7.455]], "symbols": "O O O Li Li Nb Nb O O O O O O Li Li Nb Nb O O O O O O Li Li Nb Nb O O O O O O Li Li Nb Nb O O O O O O Li Li Nb Nb O O O O O O Li Li Nb Nb O O O O O O Li Li Nb Nb O O O O O O Li Li Nb Nb O O O O O O Li Li Nb Nb O O O Ti Ti Ti Ti Ti Ti Ti Ti Ti Ti Ti Ti Ti Ti Ti Ti Ti Ti Ti Ti Ti Ti Ti Ti", "positions_A": "1.59 2.84 37.43; 5.52 5.98 37.29; 2.88 0.42 37.18; 0.45 0.11 36.71; 0.39 4.08 36.72; 3.97 6.09 36.39; 2.97 2.24 36.52; 3.76 4.13 36.40; 5.01 1.74 35.67; 2.08 6.44 35.44; 4.73 6.53 34.75; 2.29 1.93 34.83; 0.82 4.10 34.61; 2.86 3.67 33.78; 2.60 0.13 33.86; 0.33 2.14 34.04; 0.99 5.86 33.94; 0.54 0.42 33.30; 2.67 5.50 32.97; 4.40 2.79 32.98; 1.71 2.77 32.36; 5.45 5.59 32.26; 3.25 0.39 32.03; -0.02 0.04 31.40; 0.27 3.76 31.40; 3.66 5.86 31.33; 3.16 2.14 31.37; 3.65 4.09 30.70; 5.09 1.81 30.47; 2.13 6.51 30.35; 4.84 6.52 29.77; 2.36 1.82 29.70; 0.91 4.10 29.47; 3.01 3.74 28.80; 2.67 0.04 28.80; 0.46 2.13 28.83; 0.87 5.86 28.83; 0.57 0.38 28.14; 2.73 5.54 27.89; 4.49 2.79 27.81; 1.76 2.78 27.23; 5.48 5.56 27.16; 3.31 0.38 26.91; -0.04 0.02 26.26; 0.29 3.77 26.26; 3.61 5.86 26.26; 3.22 2.14 26.26; 3.68 4.10 25.58; 5.13 1.81 25.34; 2.14 6.51 25.25; 4.88 6.51 24.67; 2.40 1.82 24.58; 0.94 4.10 24.35; 3.05 3.77 23.70; 2.70 0.02 23.69; 0.51 2.13 23.71; 0.88 5.86 23.70; 0.59 0.38 23.03; 2.76 5.55 22.77; 4.51 2.78 22.70; 1.77 2.79 22.09; 5.50 5.56 22.03; 3.32 0.38 21.79; -0.04 0.01 21.17; 0.29 3.78 21.13; 3.63 5.87 21.12; 3.25 2.15 21.16; 3.71 4.10 20.49; 5.16 1.77 20.25; 2.09 6.49 20.19; 4.86 6.50 19.52; 2.45 1.88 19.43; 0.89 4.08 19.08; 3.11 3.75 18.66; 2.82 0.14 18.44; 0.55 2.12 18.65; 0.98 5.94 18.59; 0.70 0.35 17.93; 2.76 5.45 17.79; 4.51 2.75 17.67; 1.57 2.62 16.65; 5.69 5.71 16.69; 3.32 0.36 16.35; -0.01 0.19 16.21; 5.74 3.90 16.78; 3.64 5.82 16.07; 3.42 2.36 15.87; 4.45 4.07 15.09; 5.14 1.47 14.71; 2.16 6.59 14.79; 2.05 6.53 6.00; 0.92 4.04 6.79; 0.57 0.33 8.40; 5.60 5.31 9.29; 2.09 6.58 10.95; 1.00 4.10 11.83; 0.60 0.26 13.37; 5.89 5.39 14.52; 5.24 1.56 6.00; 4.80 6.53 6.79; 4.45 2.81 8.40; 3.30 0.33 9.26; 5.20 1.52 10.94; 4.78 6.43 11.86; 4.50 2.85 13.30; 3.31 0.31 14.20; 3.65 4.04 6.00; 2.51 1.56 6.79; 2.86 5.30 8.40; 1.70 2.81 9.28; 3.68 4.01 10.86; 2.46 1.66 11.86; 2.96 5.01 13.68; 1.36 2.72 14.56"}, "run_times": ["structure search with the learned potential PET-MAD and D3 (114 atoms): 361 s on 16 vCPUs (Intel Xeon).", "r²SCAN+rVV10 relaxation of the stack in our DFT code (114 atoms): 673 s on 16 vCPUs (AMD EPYC).", "r²SCAN+rVV10 gating of the stack with frozen ions in our DFT code, 2 runs (114 atoms): 607 to 677 s each on 16 vCPUs (AMD EPYC).", "r²SCAN+rVV10 dielectric response of the bulk crystal in our DFT code (10 atoms): 44 s on 16 vCPUs (AMD EPYC)."]}